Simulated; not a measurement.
{"formula": "BaSrGa2", "space_group": "Amm2", "property": "Bader charges", "method": {"name": "r²SCAN, with Bader's analysis of the density", "program": "our DFT code", "known_error": "In our tests on over 100 crystals, our DFT code's and VASP's mean charges of an element differed by 0.01 e in the median, and by about 0.3 e at most, in perchlorates, where our DFT code's match a calculation with all the electrons."}, "notes": ["Sites are numbered by element in the order of the structure's list, and are given only where an element's atoms differ by 0.05 e or more.", "A Bader charge is not an oxidation state: in a salt it's usually smaller, and in an alloy it also counts how the atoms share the space.", "Our own script averages the atoms' charges, and gives any maximum of the density on a bond between two like atoms of a non-metal or metalloid to those atoms.", "Electrons between the atoms, as in an electride, count as an atom's unless the density has a maximum there."], "caution": "The crystal's structure or ground state is in some doubt; see the notes after the results.", "structure": {"cell": {"a": 4.45, "b": 4.924, "c": 12.299}, "sites": [["Ba", "2a", 0, 0, 0], ["Sr", "2b", 0.5, 0, 0.2811], ["Ga", "2a", 0, 0, 0.7036], ["Ga", "2b", 0.5, 0, 0.5945]], "relaxed_in": "r²SCAN", "starting_structure": "a calculated one from the Alexandria database"}, "values": {"mean_charges_e": {"Ba": 1.09, "Sr": 1.28, "Ga": -1.19}, "charges_of_unlike_sites_e": {"Ga1": -1.22, "Ga2": -1.16}, "mean_basin_volumes_Å3": {"Ba": 33.5, "Sr": 24.9, "Ga": 38.2}}, "ground_state": {"method": "r²SCAN", "program": "our DFT code", "energy_above_hull_meV_per_atom": 45, "magnetic_order": "ferromagnetic", "kind_of_order_is_decided_in_this_method": false}, "notes_on_the_results": {"notes": ["The remaining notes are on the crystal's structure and ground state.", "The magnetic order is undecided, since no order with opposed spins was tried. DFT often gives a metal weak moments that the real one lacks, so this one's may not be real."]}, "run_times": {"this_property": ["Our DFT code, r²SCAN single point with Bader charges (4 atoms, 1,600 k-points, spin-polarised): 96 s on 16 vCPUs (AMD EPYC)."]}}